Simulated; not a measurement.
{"formula": "ScHf2N3", "space_group": "P-3m1", "property": "band gap", "method": {"name": "HSE06, without phonons or spin–orbit coupling", "program": "dft", "known_error": "In our tests HSE06 closed several narrow gaps, of up to 0.3 eV, and an optical one of 0.75 eV. A zero can also be false where the real crystal has a lower symmetry."}, "notes": ["The calculation keeps the crystal's symmetry, so it could miss a gap that needs orbitals or charges to order, or atoms to pair."], "structure": {"cell": {"a": 3.192, "c": 7.823}, "sites": [["Sc", "1a", 0, 0, 0], ["Hf", "2d", "1/3", "2/3", 0.3326], ["N", "1b", 0, 0, 0.5], ["N", "2d", "1/3", "2/3", 0.8309]], "relaxed_in": "r²SCAN", "starting_structure": "a calculated one from the Open Quantum Materials Database"}, "values": {"band_gap_eV": 0.0}, "ground_state": {"method": "r²SCAN", "program": "dft", "energy_above_hull_meV_per_atom": 11, "band_gap_eV": 0.0, "band_gap_with_spin_orbit_eV": 0.0, "magnetic_order": "none"}, "run_times": {"this_property": ["HSE06 single point with band energies (6 atoms, 243 k-points, bands at 5 k-points): 67 s on 16 vCPUs (AMD EPYC)."]}}